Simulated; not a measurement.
{"formula": "Li3VSe2S2", "space_group": "Cmm2", "property": "electric field gradients and quadrupole couplings", "method": {"name": "r²SCAN+rVV10", "program": "dft", "known_error": "In our tests on 74 crystals, 83 quadrupole couplings of various elements lay typically 10% from the measured ones, and within 25% four times in five, though small ones can be far off."}, "notes": ["The gradients are for atoms at rest. Vzz is the tensor's principal value of largest size. A coupling is the size of eQVzz/h, for the isotope's tabulated quadrupole moment Q (Stone, IAEA, INDC(NDS)-0833, 2021). A site's number counts its element's sites in the structure's order.", "The remaining notes are on the crystal's structure and ground state.", "The gap in r²SCAN+rVV10 is typically 20 to 30% too narrow, by our tests."], "caution": "Some of these results are doubtful; see the notes after them.", "values": {"sites": {"Li1": {"Vzz_1e21_V_per_m2": -0.057, "asymmetry": 0.33, "isotope": "7Li", "quadrupole_coupling_size_MHz": 0.055, "highest_NQR_line_MHz": 0.028}, "Li2": {"Vzz_1e21_V_per_m2": -0.062, "asymmetry": 0.07, "isotope": "7Li", "quadrupole_coupling_size_MHz": 0.06, "highest_NQR_line_MHz": 0.03}, "V": {"Vzz_1e21_V_per_m2": 0.55, "asymmetry": 0.89, "Vzz_axis": "along a", "isotope": "51V", "quadrupole_coupling_size_MHz": 0.692, "highest_NQR_line_MHz": 0.136}, "Se": {"Vzz_1e21_V_per_m2": 4.05, "asymmetry": 0.04}, "S": {"Vzz_1e21_V_per_m2": 1.1, "asymmetry": 0.1, "isotope": "33S", "quadrupole_coupling_size_MHz": 1.85, "highest_NQR_line_MHz": 0.927}}}, "structure": {"cell": {"a": 8.171, "b": 8.722, "c": 5.976}, "sites": [["Li", "2a", 0, 0, 0], ["Li", "4c", 0.25, 0.25, 0.4859], ["V", "2a", 0, 0, 0.4919], ["Se", "4d", 0.229, 0, 0.7103], ["S", "4e", 0, 0.2003, 0.2827]], "relaxed_in": "r²SCAN+rVV10", "starting_structure": "a calculated one from the Open Quantum Materials Database"}, "ground_state": {"method": "r²SCAN+rVV10", "program": "dft", "energy_above_hull_meV_per_atom": 75, "magnetic_order": "none"}, "notes_on_the_results": {"notes": ["By Löwdin's projections, V's d orbitals hold 3.78 electrons, and dxy + dx²−y² − (dxz + dyz)/2 − dz² is −0.03, with z along the axis of Vzz. These counts move charge from anions to cations, so they compare only between sites with like neighbours, and to about 0.03 electron. A positive imbalance makes Vzz more positive, but uneven p orbitals, which aren't counted, often outweigh it.", "Where the asymmetry is near 1, Vzz's sign and axis say little."]}, "run_times": {"this_property": ["r²SCAN+rVV10 single point with electric field gradients (8 atoms, 200 k-points): 23 s on 4 vCPUs (Intel Xeon).", "r²SCAN+rVV10 single point (8 atoms, 200 k-points): 30 s on 4 vCPUs (Intel Xeon).", "Together these used 3.5 vCPU-minutes."]}}